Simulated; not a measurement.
{"formula": "PbAlCl5", "space_group": "C2/c", "property": "effective masses", "method": {"name": "r²SCAN+rVV10 without spin–orbit coupling or phonons, as the bare bands' conductivity masses, averaged over each edge's carriers at 300 K", "program": "The DFT code and BoltzTraP2 26.3.1", "known_error": "Without spin–orbit coupling, masses in compounds of Tl, Pb, Bi, Po or At can be far off, and in our tests on two lead chalcogenides were about four times the measured ones or more."}, "notes": ["A carrier's mass is the harmonic mean over directions.", "The distance to the next band is the least at one k-point, among the states within 0.1 eV of the edge.", "Spin–orbit coupling on its heavy atoms can change the masses markedly.", "Coordinates of k are in the reciprocal axes of the conventional cell.", "The remaining notes are on the crystal's structure and ground state.", "Without spin–orbit coupling, the gap in r²SCAN+rVV10 of a halide of Tl or Pb is typically about 10% too narrow.", "With spin–orbit coupling a gap in r²SCAN+rVV10 is usually too narrow, so it needn't be nearer the real one than the gap without."], "caution": "Some of these results are doubtful; see the notes after them.", "values": {"electron_mass_mₑ": 0.94, "electron_masses_by_direction_mₑ": {"along c": 0.4, "along b": 2.5, "normal to the bc plane": 3.1}, "electron_density_of_states_mass_mₑ": 2.7, "effective_density_of_conduction_states_at_300_K_per_cm3": 1.1e+20, "conduction_bottom_at": "near k = (0, 0.17, 0)", "distance_to_the_next_conduction_band_eV": 0.17, "hole_mass_mₑ": 0.68, "hole_masses_by_direction_mₑ": {"along c": 0.25, "normal to the bc plane": 2.5, "along b": 17}, "hole_density_of_states_mass_mₑ": 2.4, "effective_density_of_valence_states_at_300_K_per_cm3": 9.5e+19, "valence_top_at": "near k = (0, 0.45, 0)", "distance_to_the_next_valence_band_eV": 0.77}, "structure": {"cell": {"a": 10.351, "b": 9.38, "c": 10.408, "beta": 118.64}, "sites": [["Pb", "4a", 0, 0, 0], ["Al", "4e", 0, 0.4284, 0.25], ["Cl", "4e", 0, 0.9035, 0.25], ["Cl", "8f", 0.0331, 0.304, 0.437], ["Cl", "8f", 0.1869, 0.4332, 0.8167]], "relaxed_in": "r²SCAN+rVV10", "starting_structure": "a calculated one from the Alexandria database"}, "ground_state": {"method": "r²SCAN+rVV10", "program": "dft", "energy_above_hull_meV_per_atom": 89, "magnetic_order": "none"}, "notes_on_the_results": {"notes": ["HSE06 puts the conduction bottom at Γ, so the electrons' masses may differ from these."]}, "run_times": {"this_property": ["r²SCAN+rVV10 single point with band energies, 6 runs (14 atoms, 30 k-points): from 7 s (bands at 42 k-points) to 14 s (bands at 259 k-points) on 16 vCPUs (AMD EPYC), summing to 72 s.", "r²SCAN+rVV10 single point with band energies (14 atoms, 30 k-points, bands at 2 k-points): 6 s on 4 vCPUs (AMD EPYC).", "BoltzTraP2, band interpolation and Boltzmann transport (14 atoms, 4 bands, 779 irreducible k-points): 24 s on 4 vCPUs (AMD EPYC).", "Together these used 21 vCPU-minutes."]}}